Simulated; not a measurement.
{"formula": "Zr3TiPd2", "space_group": "Cmmm", "property": "orbital make-up of the electronic states", "method": {"name": "r²SCAN, with Löwdin's projections of the states", "program": "our DFT code", "known_error": "In our tests on 61 crystals, our DFT code and VASP agreed within 0.05 eV on a centre and 1 point on a share nine times in ten, but another choice of orbitals often changes a share by 10 to 60% of itself, and typically moves a centre by 0.1 eV, or by 0.3 for an early metal's d and 0.7 for a metal's p."}, "notes": ["Our DFT code projects the states on free atoms' orbitals, made orthogonal by Löwdin's method, and our own script averages over energy, so counts and shares are approximate.", "A shell's centre is the mean energy of the middle 80% of its filled states, over all its element's atoms, and its marks are the means around their 10% and 90% points. Its count includes its share of the bonds, so a formally empty shell has one too.", "Energies are from the Fermi level, and states are counted down to −12 eV, or −17 for Zr 4d and Ti 3d. A shell may have gaps between its marks, so its centre is a mean and needn't be a level. Weight in a distant band can pull a mark far out, and the centre too.", "Densities of states are of both spins, and are converged to about 5%, except beside narrow peaks and in dips. Those at the Fermi level are averaged over about 0.1 eV, so beside a steep edge they take in its tail.", "The rest of the states lies in shells that aren't named, such as most elements' outer s, or in no orbital, as between the atoms. Most metals' empty p shells aren't projected on, so their neighbours' counts and shares take in part of that weight."], "caution": "The crystal's structure or ground state is in some doubt; see the notes after the results.", "values": {"filled_shells": {"Zr 4d": {"electrons_per_atom": 3.0, "centre_eV": -1.92, "lower_mark_eV": -4.3, "upper_mark_eV": -0.3}, "Ti 3d": {"electrons_per_atom": 2.9, "centre_eV": -1.09, "lower_mark_eV": -2.9, "upper_mark_eV": -0.3}, "Pd 4d": {"electrons_per_atom": 9.2, "centre_eV": -3.8, "lower_mark_eV": -4.5, "upper_mark_eV": -2.5}}, "states_at_the_fermi_level_per_eV_per_atom": 0.8, "mean_states_per_eV_per_atom_in_ranges_from_the_fermi_level": {"−1.5 to 0 eV": 0.99, "−0.3 to 0 eV": 0.91, "0 to 0.3 eV": 0.96, "0 to 1.5 eV": 1.04}, "shares_at_the_fermi_level_percent": {"Zr 4d": 58, "Ti 3d": 13, "Pd 4d": 11, "the rest": 18}, "states_at_the_fermi_level_per_eV_per_atom_of_its_element": {"Zr 4d": 0.93, "Ti 3d": 0.62, "Pd 4d": 0.25}}, "structure": {"cell": {"a": 4.726, "b": 14.977, "c": 3.257}, "sites": [["Zr", "2a", 0, 0, 0], ["Zr", "4i", 0, 0.328, 0], ["Ti", "2c", 0.5, 0, 0.5], ["Pd", "4j", 0, 0.1506, 0.5]], "relaxed_in": "r²SCAN", "starting_structure": "a calculated one from the Alexandria database"}, "ground_state": {"method": "r²SCAN", "program": "our DFT code", "energy_above_hull_meV_per_atom": 87, "magnetic_order": "antiferromagnetic"}, "notes_on_the_results": {"notes": ["Within 1.5 eV of the Fermi level the density of states, per eV and atom and averaged over about 0.1 eV, is highest (1.37) at −0.55 eV. Within 1.5 eV of the Fermi level it is lowest (0.77) at −0.85 eV.", "The remaining notes are on the crystal's structure and ground state.", "Another structure of this formula, one from OQMD in space group P4mm, lies 68 meV per atom below the crystal.", "Only some starts reach its moments, and DFT often gives such a metal moments that the real one lacks, so this one's may not be real."]}, "run_times": {"this_property": ["Our DFT code, r²SCAN single point with density of states (12 atoms, 384 k-points, 2,250-point k-mesh for the density of states, spin-polarised): 41 s on 16 vCPUs (AMD EPYC)."]}}